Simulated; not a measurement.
{"formula": "Si2ON2", "space_group": "Cmc2_1", "property": "a dopant's or impurity's charge states, levels and formation energy", "of": {"defect": "Mg on Si's site"}, "series": ["Guests on Si's site in Si2ON2 (Cmc2_1)", "Mg on Si's site in different crystals"], "results": {"r²SCAN": {"method": {"name": "r²SCAN supercell at one k-point, searched from several starting structures in PBEsol, corrected for its size, and set against HSE06's band edges, with the energies of the states that are stable or nearly so from a larger supercell of 160 atoms", "program": "VASP 6.6.1 for the supercells and the alignment of the band edges, and our DFT code for the host's permittivities, gap in HSE06 and competing phases, with our own scripts for the search, the relaxations and the size correction", "known_error": "As it's run here, against 16 measured levels of s and p elements on a site (12 in Si or Ge), this method was 0.09 eV off on average, or 7% of the gap (34% at worst), where guessing mid-gap is 31% off. That passed our mark. It gave no value for 2 more. The tests of the method as it's run here weren't blind: the calculation, and our rules for which values count, were refined after results on those cases had been seen, though nothing was fitted to them. Localised holes have come out as much as 0.8 eV too deep, which for Zn in Ga₂O₃ was 108% of the measured depth. Formation energies were checked only for 8 interstitial 3d metals in Si, and were 0.43 eV (16%) from measured ones on average, and mostly too low.", "formation_energies": "They are VASP's, all lowered by 0.01 eV, which is our DFT code's difference from it on single points at a charge of −2, each with its own elements. That is because VASP's PAW files here are lighter."}, "values": {"host_band_gap_in_HSE06_eV": 6.62, "stable_charges": null, "transition_levels": [{"charges": "+4/+2", "above_valence_band_eV": 0.3, "below_conduction_band_eV": 6.31}, {"charges": "+2/+1", "above_valence_band_eV": null, "below_conduction_band_eV": null}, {"charges": "+1/0", "above_valence_band_eV": null, "below_conduction_band_eV": null}, {"charges": "0/-1", "above_valence_band_eV": null, "below_conduction_band_eV": null}, {"charges": "-1/-2", "rests_on": "the carrier's orbital in the distorted cell without it, which avoids self-interaction", "above_valence_band_eV": 2.51, "below_conduction_band_eV": 4.11, "kind": "hole localised at the defect"}], "formation_energy_with_fermi_level_at_valence_band_top_eV": {"+4": 5.08, "+2": 5.68, "+1": null, "0": 6.42, "-1": 7.27, "-2": 9.78}, "formation_energy_with_fermi_level_in_mid_gap_eV": 3.16, "growth_for_these_energies": {"favours_the_defect": "most", "chemical_potentials_from_elements_at_0_K_eV": {"Mg": -2.26, "Si": -1.6}, "in_equilibrium_with": ["N₂ gas at 1000 K and 1 bar", "solid Si₃N₄ from the Materials Project", "solid Mg₂SiO₄ from the Materials Project"]}, "unpaired_electrons": {"+4": 0, "+2": 0, "0": 2, "-1": 1, "-2": 0}, "capture_of_a_carrier": {"charge_before": -1, "captures": "electron", "zero_phonon_line_eV": 4.11, "relaxation_energy_eV": 1.03, "mean_phonon_energy_meV": 96, "huang_rhys_factor": 10.8, "classical_barrier_to_nonradiative_capture_eV": 2.29, "emission_peak_if_radiative_eV": 3.07, "emission_width_at_300_K_eV": 0.76}}, "bader_charges": {"method": "Bader's partition of r²SCAN's density in our DFT code, on VASP's structures and spins, in units of e. They are usually much smaller than formal charges.", "by_the_cell's_charge": {"+4": {"guest": 1.75, "atom_that_it_replaces": 3.26, "nearest_neighbours": [{"element": "O", "count": 2, "mean_charge": -1.67, "in_the_perfect_crystal": -1.7}, {"element": "N", "count": 2, "mean_charge": -2.42, "in_the_perfect_crystal": -2.41}]}, "+2": {"guest": 1.75, "atom_that_it_replaces": 3.26, "nearest_neighbours": [{"element": "O", "count": 2, "mean_charge": -1.68, "in_the_perfect_crystal": -1.7}, {"element": "N", "count": 2, "mean_charge": -2.43, "in_the_perfect_crystal": -2.41}]}, "0": {"guest": 1.72, "atom_that_it_replaces": 3.26, "nearest_neighbours": [{"element": "O", "count": 1, "mean_charge": -1.65, "in_the_perfect_crystal": -1.7}, {"element": "N", "count": 3, "mean_charge": -1.99, "in_the_perfect_crystal": -2.41}]}, "−2": {"guest": 1.72, "atom_that_it_replaces": 3.26, "nearest_neighbours": [{"element": "O", "count": 1, "mean_charge": -1.67, "in_the_perfect_crystal": -1.7}, {"element": "N", "count": 3, "mean_charge": -2.4, "in_the_perfect_crystal": -2.41}]}}}, "second_code": {"method": "Our DFT code repeated the stable states in r²SCAN as single points on VASP's structures and spins, with its own PAW files and its own energies of the elements. It then searched each for a lower electronic state, with the spin free and the atoms held. The structures, the band edges, any change in a larger supercell and any hydrogen-like estimate are taken from the first calculation, so those aren't checked. For a localised carrier only the closed shell at its structure was repeated, since its energy is taken from that.", "levels_above_valence_band": {"(−1/−2)": {"VASP_eV": 2.51, "dft_eV": 2.49, "difference_as_percent_of_the_gap": -0.3}}, "formation_energy_from_the_elements_in_mid_gap": {"VASP_eV": 2.52, "dft_eV": 2.51, "difference_as_percent": -0.4}, "search_by_charge": {"+4": "It found no state more than 0.05 eV lower.", "+2": "It found no state more than 0.05 eV lower.", "0": "It found no state more than 0.05 eV lower.", "−2": "It found no state more than 0.05 eV lower."}}}, "HSE06": {"method": {"name": "HSE06 supercell at one k-point, with the atoms relaxed from where r²SCAN left them after a search in PBEsol, and corrected for its size, with r²SCAN's changes of energy in a larger supercell of 160 atoms", "program": "Our DFT code, after the semilocal runs in VASP 6.6.1, with our own scripts for the search, the relaxations and the size correction", "known_error": "As it's run here, against 18 measured levels of s and p elements on a site (13 in Si or Ge), this method was 0.08 eV off on average, or 9% of the gap (36% at worst), and mostly too high, where guessing mid-gap is 32% off. That passed our mark. The tests of the method as it's run here weren't blind: the calculation, and our rules for which values count, were refined after results on those cases had been seen, though nothing was fitted to them. It usually binds a localised hole less deeply than the study in r²SCAN does."}, "values": {"host_band_gap_eV": 6.6, "stable_charges": null, "transition_levels": [{"charges": "+4/+2", "above_valence_band_eV": null, "below_conduction_band_eV": null}, {"charges": "+2/0", "above_valence_band_eV": 0.56, "below_conduction_band_eV": 6.04}, {"charges": "0/-1", "above_valence_band_eV": 1.17, "below_conduction_band_eV": 5.42}, {"charges": "-1/-2", "above_valence_band_eV": 1.82, "below_conduction_band_eV": 4.77}], "capture_of_a_carrier": {"charge_before": -1, "captures": "electron", "zero_phonon_line_eV": 4.77, "relaxation_energy_eV": 1.14, "mean_phonon_energy_meV": 96, "huang_rhys_factor": 11.9, "classical_barrier_to_nonradiative_capture_eV": 2.88, "emission_peak_if_radiative_eV": 3.63, "emission_width_at_300_K_eV": 0.8}}}, "DD-RSH-CAM": {"method": {"name": "DD-RSH-CAM supercell at one k-point, with the atoms relaxed from where r²SCAN left them after a search in PBEsol, and corrected for its size, with r²SCAN's changes of energy in a larger supercell of 160 atoms", "program": "Our DFT code, after the semilocal runs in VASP 6.6.1, with our own scripts for the search, the relaxations and the size correction", "known_error": "As it's run here, against 16 measured levels of s and p elements on a site (13 in Si or Ge), this method was 0.10 eV off on average, or 10% of the gap (42% at worst), and mostly too high, where guessing mid-gap is 31% off. That passed our mark. It gave no value for 2 more. The tests of the method as it's run here weren't blind: the calculation, and our rules for which values count, were refined after results on those cases had been seen, though nothing was fitted to them. Localised holes have come out over 1 eV too deep, which for Li in MgO is over 150% of the measured depth."}, "values": {"host_band_gap_eV": 8.13, "stable_charges": null, "transition_levels": [{"charges": "+4/+1", "above_valence_band_eV": null, "below_conduction_band_eV": null}, {"charges": "+1/0", "above_valence_band_eV": 1.38, "below_conduction_band_eV": 6.75}, {"charges": "0/-1", "above_valence_band_eV": 2.29, "below_conduction_band_eV": 5.84}, {"charges": "-1/-2", "above_valence_band_eV": 2.99, "below_conduction_band_eV": 5.14}], "capture_of_a_carrier": {"charge_before": -1, "captures": "electron", "zero_phonon_line_eV": 5.14, "relaxation_energy_eV": 1.26, "mean_phonon_energy_meV": 99, "huang_rhys_factor": 12.8, "classical_barrier_to_nonradiative_capture_eV": 2.97, "emission_peak_if_radiative_eV": 3.88, "emission_width_at_300_K_eV": 0.85}}}}, "agreement": "This defect has no settled list of stable charges in r²SCAN, HSE06 or DD-RSH-CAM, so the functionals aren't compared on those, or on whether it has donor or acceptor levels. Of the levels that can be compared, (−1/−2) differs most: r²SCAN, HSE06 and DD-RSH-CAM put it 38%, 28% and 37% of the way up their gaps, and differ by 10% of the gap. Levels that aren't settled in r²SCAN, HSE06 and DD-RSH-CAM are left out of this comparison, and may differ more. These results aren't independent: the hybrids start from r²SCAN's structures and spins, or from each other's, and try no other charge, and r²SCAN takes HSE06's band edges.", "formation_energy_from_the_elements_in_mid_gap": {"about": "The guest comes from its element at 0 K, and any atom that it replaces returns to its own, so no compound limits their chemical potentials. The Fermi level is in the middle of HSE06's gap, and each method has its own lowest charge there. The elements have r²SCAN's structures and magnetic orders in each method, but for weak moments and moves worth under 0.05 eV, and any change that r²SCAN found in a larger supercell is added in each. Unless it's noted otherwise, the r²SCAN and rev-vdW-DF2 values are VASP's, shifted by our DFT code's difference from it on single points in r²SCAN. The HSE06 value comes from the same code and supercells as its levels, with no dispersion forces. The rev-vdW-DF2 value comes from single points in VASP on r²SCAN's structures and spins, at each charge within 0.5 eV of the lowest in r²SCAN. HSE06's and rev-vdW-DF2's formation energies haven't been checked against measurements.", "r²SCAN": {"program": "VASP, shifted towards our DFT code", "charge": -2, "energy_eV": 2.51}, "HSE06": {"program": "our DFT code", "charge": -2, "energy_eV": 2.63, "by_charge_with_fermi_level_at_valence_band_top_eV": {"+2": 5.11, "0": 6.23, "−1": 7.4, "−2": 9.23}}, "rev-vdW-DF2": {"program": "VASP, shifted towards our DFT code", "charge": -2, "energy_eV": 2.15}, "agreement": {"on_the_sign": "they agree", "spread_eV": 0.48, "spread_as_percent_of_the_mean_size": 20}}, "explaining_quantities": {"about": "These are for the first supercell, and the charges that came out stable, except those whose energy is only an estimate. Each functional relaxes from the last one's structure, and stops once it's predicted to gain under 8 meV more (16 in r²SCAN, after its first step), so distances may be a few hundredths of an Å off its own minimum, or still the last one's. One k-point can split bonds that should be equal, by as much as 6% for a soft centre in a narrow gap, and so a splitting of that size doesn't show a real distortion. A guest's move off its site may be false too. Orbitals are Kohn–Sham ones at the supercell's one k-point, which misses the band edges, and count from that functional's own valence-band top with no correction for the cell's charge, so they aren't transition levels. The nearest atoms needn't all be bonded.", "host_band_edges_on_r²SCAN's_structure_with_the_mean_potentials_aligned": {"r²SCAN": {"valence_band_top_eV": 0.0, "conduction_band_bottom_eV": 5.63}, "HSE06": {"valence_band_top_eV": -0.72, "conduction_band_bottom_eV": 5.9}}, "host_static_permittivity_in_r²SCAN_principal_values": [5.4, 6.1, 6.5], "r²SCAN": {"moments_and_shares": "within VASP's atomic spheres", "nearest_atoms_of_the_replaced_atom_Å": {"O": [1.62], "N": [1.72, 1.72, 1.73]}, "by_charge": {"+4": {"is_settled": false, "nearest_atoms_Å": {"O": [1.89, 2.18], "N": [2.25, 2.34]}, "guest_off_its_site_Å": 3.08, "largest_move_of_a_host_atom_Å": 1.69, "the_cell's_moment_μB": 0, "highest_filled_orbital": {"eV": 0.2, "percent_on_the_guest": 1}, "lowest_empty_orbital": {"eV": 2.8, "percent_on_the_guest": 0}}, "+2": {"is_settled": false, "nearest_atoms_Å": {"O": [1.89, 2.22], "N": [2.28, 2.29]}, "guest_off_its_site_Å": 3.18, "largest_move_of_a_host_atom_Å": 1.76, "the_cell's_moment_μB": 0, "highest_filled_orbital": {"eV": 0.23, "percent_on_the_guest": 0}, "lowest_empty_orbital": {"eV": 2.65, "percent_on_the_guest": 0}}, "0": {"is_settled": false, "nearest_atoms_Å": {"O": [1.8], "N": [1.94, 1.99, 2.04]}, "guest_off_its_site_Å": 0.26, "largest_move_of_a_host_atom_Å": 0.48, "the_cell's_moment_μB": 2, "moment_on_the_guest_μB": -0.01, "highest_filled_orbital": {"eV": 0.12, "percent_on_the_guest": 1}, "lowest_empty_orbital": {"eV": 0.54, "percent_on_the_guest": 0}}, "-1": {"is_settled": false, "nearest_atoms_Å": {"O": [1.82], "N": [1.93, 1.95, 2.06]}, "guest_off_its_site_Å": 0.26, "largest_move_of_a_host_atom_Å": 0.48, "percent_of_the_trapped_carrier_on_the_guest": 0}, "-2": {"is_settled": false, "no_atom_moved_in_this_functional": true, "nearest_atoms_Å": {"O": [1.84], "N": [1.95, 1.96, 1.97]}, "guest_off_its_site_Å": 0.17, "largest_move_of_a_host_atom_Å": 0.48, "the_cell's_moment_μB": 0, "highest_filled_orbital": {"eV": 0.56, "percent_on_the_guest": 0}, "lowest_empty_orbital": {"eV": 6.26, "percent_on_the_guest": 0}}}}, "HSE06": {"moments_and_shares": "Hirshfeld's and Voronoi's, in our DFT code", "nearest_atoms_of_the_replaced_atom_Å": {"O": [1.62], "N": [1.72, 1.72, 1.73]}, "by_charge": {"+4": {"is_settled": false, "nearest_atoms_Å": {"O": [1.88, 2.19], "N": [2.26, 2.35]}, "guest_off_its_site_Å": 3.07, "largest_move_of_a_host_atom_Å": 1.7, "the_cell's_moment_μB": 0, "highest_filled_orbital": {"eV": 0.12, "percent_on_the_guest": 1}, "lowest_empty_orbital": {"eV": 4.01, "percent_on_the_guest": 0}}, "+2": {"is_settled": false, "nearest_atoms_Å": {"O": [1.88, 2.22], "N": [2.29, 2.29]}, "guest_off_its_site_Å": 3.18, "largest_move_of_a_host_atom_Å": 1.77, "the_cell's_moment_μB": 0, "highest_filled_orbital": {"eV": 0.27, "percent_on_the_guest": 0}, "lowest_empty_orbital": {"eV": 3.82, "percent_on_the_guest": 0}}, "0": {"is_settled": false, "nearest_atoms_Å": {"O": [1.79], "N": [1.93, 2.01, 2.05]}, "guest_off_its_site_Å": 0.28, "largest_move_of_a_host_atom_Å": 0.48, "the_cell's_moment_μB": 2, "moment_on_the_guest_μB": 0.04, "highest_filled_orbital": {"eV": 0.07, "percent_on_the_guest": 2}, "lowest_empty_orbital": {"eV": 1.63, "percent_on_the_guest": 1}}, "-1": {"is_settled": false, "nearest_atoms_Å": {"O": [1.82], "N": [1.93, 1.95, 2.07]}, "guest_off_its_site_Å": 0.27, "largest_move_of_a_host_atom_Å": 0.48, "the_cell's_moment_μB": 1, "moment_on_the_guest_μB": 0.02, "highest_filled_orbital": {"eV": 0.36, "percent_on_the_guest": 1}, "lowest_empty_orbital": {"eV": 1.87, "percent_on_the_guest": 1}}, "-2": {"is_settled": false, "nearest_atoms_Å": {"O": [1.84], "N": [1.95, 1.97, 1.98]}, "guest_off_its_site_Å": 0.16, "largest_move_of_a_host_atom_Å": 0.46, "the_cell's_moment_μB": 0, "highest_filled_orbital": {"eV": 0.54, "percent_on_the_guest": 1}, "lowest_empty_orbital": {"eV": 7.22, "percent_on_the_guest": 0}}}}, "DD-RSH-CAM": {"moments_and_shares": "Hirshfeld's and Voronoi's, in our DFT code", "nearest_atoms_of_the_replaced_atom_Å": {"O": [1.61], "N": [1.72, 1.72, 1.73]}, "by_charge": {"+4": {"is_settled": false, "nearest_atoms_Å": {"O": [1.86, 2.21], "N": [2.29, 2.38]}, "guest_off_its_site_Å": 3.07, "largest_move_of_a_host_atom_Å": 1.73, "the_cell's_moment_μB": 0, "highest_filled_orbital": {"eV": 0.05, "percent_on_the_guest": 0}, "lowest_empty_orbital": {"eV": 5.96, "percent_on_the_guest": 1}}, "+1": {"is_settled": false, "nearest_atoms_Å": {"O": [1.77], "N": [1.98, 2.0, 2.02]}, "guest_off_its_site_Å": 0.25, "largest_move_of_a_host_atom_Å": 0.47, "the_cell's_moment_μB": 1, "moment_on_the_guest_μB": 0.02, "highest_filled_orbital": {"eV": -0.15, "percent_on_the_guest": 0}, "lowest_empty_orbital": {"eV": 3.59, "percent_on_the_guest": 2}}, "0": {"is_settled": false, "nearest_atoms_Å": {"O": [1.78], "N": [1.91, 2.01, 2.05]}, "guest_off_its_site_Å": 0.28, "largest_move_of_a_host_atom_Å": 0.46, "the_cell's_moment_μB": 2, "moment_on_the_guest_μB": 0.04, "highest_filled_orbital": {"eV": 0.09, "percent_on_the_guest": 2}, "lowest_empty_orbital": {"eV": 3.8, "percent_on_the_guest": 2}}, "-1": {"is_settled": false, "nearest_atoms_Å": {"O": [1.8], "N": [1.93, 1.94, 2.08]}, "guest_off_its_site_Å": 0.27, "largest_move_of_a_host_atom_Å": 0.46, "the_cell's_moment_μB": 1, "moment_on_the_guest_μB": 0.02, "highest_filled_orbital": {"eV": 0.41, "percent_on_the_guest": 1}, "lowest_empty_orbital": {"eV": 4.09, "percent_on_the_guest": 1}}, "-2": {"is_settled": false, "nearest_atoms_Å": {"O": [1.82], "N": [1.95, 1.95, 1.97]}, "guest_off_its_site_Å": 0.15, "largest_move_of_a_host_atom_Å": 0.45, "the_cell's_moment_μB": 0, "highest_filled_orbital": {"eV": 0.58, "percent_on_the_guest": 1}, "lowest_empty_orbital": {"eV": 8.78, "percent_on_the_guest": 0}}}}}, "structure": {"host": {"relaxed_in": "r²SCAN", "relaxed_by": "our DFT code", "cell": {"a": 8.885, "b": 5.501, "c": 4.856}, "sites": [["Si", "8b", 0.1768, 0.1507, 0], ["O", "4a", 0, 0.2111, 0.0515], ["N", "8b", 0.2182, 0.1241, 0.6551]], "starting_structure": "a measured one from the Crystallography Open Database"}, "defect_in_r²SCAN": {"supercell_vectors_Å": [[8.885, -5.501, 0.0], [-8.885, -5.501, 0.0], [0.0, -5.501, -9.712]], "the_16_nearest_atoms_from_the_guest_by_charge_Å": {"+4, not settled": [["O", -0.17, -1.88, 0.12], ["O", 0.05, 0.78, -2.04], ["N", 1.84, 1.11, 0.64], ["N", -1.78, 1.34, 0.73], ["O", 0.02, 0.78, 2.57], ["Si", -2.86, 0.19, 0.03], ["N", -2.43, 0.02, -1.63], ["Si", -1.62, -2.53, -0.01], ["Si", 3.01, 0.05, -0.14], ["Si", 1.6, 1.11, 2.4], ["N", -2.68, -1.35, 0.77], ["N", 2.57, -0.07, -1.77], ["Si", -1.53, 1.24, -2.44], ["N", 2.66, -1.62, 0.52], ["O", 0.12, 3.15, 0.27], ["Si", -1.55, 1.22, 2.48]], "+2, not settled": [["O", -0.12, -1.89, 0.05], ["O", 0.07, 0.72, -2.09], ["N", 1.94, 1.05, 0.6], ["N", -1.85, 1.22, 0.59], ["O", 0.02, 0.66, 2.36], ["O", 0.12, 2.95, 0.21], ["Si", -2.99, 0.06, -0.11], ["Si", -1.55, -2.57, -0.13], ["Si", -1.57, 1.11, 2.32], ["Si", 1.63, 0.99, 2.35], ["N", -2.49, -0.06, -1.77], ["Si", 3.09, 0.01, -0.2], ["N", -2.66, -1.45, 0.64], ["Si", -1.47, 2.79, -0.12], ["Si", -1.52, 1.14, -2.53], ["Si", 1.69, 2.69, -0.08]], "0, not settled": [["O", -1.68, 0.46, 0.44], ["N", 1.37, 1.11, 0.8], ["N", 0.69, -0.38, -1.82], ["N", 0.53, -1.81, 0.79], ["Si", 1.57, 2.57, 0.0], ["Si", 1.59, 0.92, 2.43], ["Si", 1.57, 0.94, -2.47], ["Si", -3.09, -0.09, 0.06], ["Si", 0.19, -1.84, 2.49], ["Si", 0.2, -1.88, -2.49], ["N", 1.12, 2.4, -1.68], ["N", 0.63, -0.33, 3.17], ["O", -1.37, -2.04, -2.16], ["Si", 1.48, -2.99, -0.02], ["O", -1.39, -2.13, 2.68], ["N", 1.07, -3.11, -1.68]], "-1, not settled": [["O", -1.68, 0.43, 0.55], ["N", 0.54, -0.36, -1.82], ["N", 1.39, 1.08, 0.84], ["N", 0.49, -1.82, 0.84], ["Si", 1.48, 0.86, -2.4], ["Si", 1.54, 2.54, 0.05], ["Si", 0.17, -1.84, -2.42], ["Si", 1.56, 0.91, 2.47], ["Si", -3.08, -0.11, 0.11], ["N", 1.1, 2.38, -1.63], ["Si", 0.18, -1.85, 2.53], ["N", 0.61, -0.35, 3.23], ["Si", 1.45, -3.0, 0.02], ["O", -1.4, -2.2, -2.13], ["N", 1.05, -3.13, -1.63], ["O", -1.4, -2.14, 2.73]], "-2, not settled": [["O", -1.69, 0.57, 0.45], ["N", 0.48, -0.25, -1.87], ["N", 1.36, 1.18, 0.78], ["N", 0.34, -1.79, 0.77], ["Si", 0.12, -1.77, 2.4], ["Si", 1.43, 0.96, -2.45], ["Si", 1.51, 0.98, 2.4], ["Si", 0.14, -1.75, -2.46], ["Si", 1.51, 2.64, 0.0], ["Si", -3.08, -0.01, 0.06], ["Si", 1.35, -2.85, 0.01], ["N", 1.08, 2.49, -1.69], ["N", 0.56, -0.26, 3.16], ["O", -1.44, -2.12, -2.22], ["N", 1.03, -3.03, -1.69], ["O", -1.45, -2.02, 2.82]]}}}, "notes": {"on all the methods": ["Charges from +4 to −2 were calculated, in a supercell of 80 atoms whose images lie 10.4 Å apart. There, at one mean-value k-point, away from Γ, VASP relaxed 120 defect structures with PBEsol, and then, with r²SCAN, the best at each charge that the defect held. A relaxation stops, often at its first step in the second functional, once it is predicted to gain under 4 meV more in the first or 8 meV in the second (16 after its first step), and that gain is counted. One that runs out of steps may have up to 50 meV left. The size correction (after Kumagai and Oba) uses a static permittivity of 5.4 to 6.5 by axis. Of the structures in PBEsol, 56 began from random distortions, at charges of +4, +3, +2, +1, 0 and −2, and 22 of these came to no usable end. Where PBEsol left other forms near the best there, the lowest few were relaxed in r²SCAN too. Last, five in PBEsol began from the best structure of a nearby charge. That stage found no clearly lower state that is counted.", "Only the nearest neighbours are listed, so longer bonds may be left out.", "Every value leaves out spin–orbit coupling, which in r²SCAN hardly changes the host's gap.", "The host was relaxed with its symmetry kept. On a coarser k-mesh that both codes took, VASP's gap with the supercell's PAW files differs from our DFT code's in HSE06 by +0.005 eV (+0.1%), and in DD-RSH-CAM by +0.015 eV (+0.2%).", "DD-RSH-CAM's share of exact exchange comes from the electronic permittivity in r²SCAN, and wasn't made self-consistent. Fitted to the screening in the random-phase approximation on r²SCAN's bands, its inverse range is 1.41 Å⁻¹.", "The search can still miss a lower structure. In 91 settled defects of a random sample, twelve further random starting structures at each charge that they held lowered the least energy at some Fermi level by over 0.1 eV in 11, in r²SCAN's first supercell. The median of those falls was 0.4 eV (17% of the gap), and the largest 1.9 eV. Counting unstable charges too, 27 of 424 states fell by over 0.1 eV. This record's values include no such further random structures.", "To scale any error here, 0.1 eV is 1.5% of this crystal's gap in HSE06. The tests and other runs of ours that the methods' notes cite mostly used earlier builds of the programs."], "on r²SCAN": ["Aligned by the mean electrostatic potential, HSE06's valence-band top lies 0.72 eV below r²SCAN's, and its conduction-band bottom 0.27 eV above r²SCAN's, whose gap is 5.63 eV with the supercell's settings. Unless it is said below, a deep level stays put while those edges move, so its depth changes by that edge's shift.", "With r²SCAN, VASP also relaxed the states that are stable or nearly so in a larger supercell, of 160 atoms whose images lie 13.2 Å apart, and corrected them likewise. That changed their energies by +0.14 eV at +4, +0.23 eV at +2, −0.10 eV at 0, −0.10 eV at −1 with the hole trapped and −0.17 eV at −2. The results include those changes, while the structures and the relaxation that follows a capture are the first cell's. Any other charge takes the change of the nearest one that was repeated without a trapped carrier. Counting from the valence-band top, the first cell alone gave (+4/+2) unsettled at 0.26 eV; (+2/0) unsettled at 0.53 eV; (0/−1) unsettled at 0.86 eV; (−1/−2) at 2.58 eV. A still larger cell might move the formation energy by up to as much again, either way.", "The level (+4/+2) is where those two charges cross, but the charge +3 may be stable between them, since its electron might trap itself in so polar a crystal, and no distortion that would trap it was calculated. The charge of +2 may not be stable at all, since the state at a charge of +3 may lie lower. The level (+1/0) isn't settled: at a charge of +1, its electron might trap itself in so polar a crystal, and no distortion that would trap it was calculated. Whatever that state's energy, the charges +2 and 0 cross 0.37 eV above the valence-band top and 6.25 eV below the conduction-band bottom. The charge of 0 may not be stable at all, since the state at a charge of +1 may lie lower. The level (0/−1) isn't settled, since if the localised hole comes out too deep, it comes out too near the valence band. The crossing (0/−2) doesn't depend on that, and lies 1.68 eV above the valence-band top. At the level (−1/−2) the hole is localised on a single N (one with 1 Mg and 2 Si neighbours). Its energy is taken from the orbital that it empties, in the distorted cell with that orbital filled, since r²SCAN would spread it out, and moves with the valence-band top from r²SCAN to HSE06.", "At a charge of −2, it has 1 O at 1.84 Å and 3 N at 1.95 to 1.97 Å, where Si had 1 O at 1.62 Å and 3 N at 1.72 Å. At a charge of 0, with two unpaired electrons and 64% of the atoms' spin on two N, it has 1 O at 1.80 Å and 3 N at 1.94 to 2.04 Å, where Si had 1 O at 1.62 Å and 3 N at 1.72 Å, and lies 0.3 Å off the site. At a charge of +2, it has 2 O at 1.89 to 2.22 Å and 2 N at 2.29 Å, where Si had 1 O at 1.62 Å and 3 N at 1.72 Å (of which 3 N are now 3.24 to 3.94 Å away), and lies 3.2 Å off the site, and one N atom has moved 1.8 Å towards the defect's site, and two N have formed a bond of 1.31 Å. At a charge of +4, it has 2 O at 1.89 to 2.18 Å and 2 N at 2.25 to 2.34 Å, where Si had 1 O at 1.62 Å and 3 N at 1.72 Å (of which 3 N are now 3.16 to 3.87 Å away), and lies 3.1 Å off the site, and one N atom has moved 1.7 Å towards the defect's site, and two N have formed a bond of 1.31 Å. At a charge of −1 the defect has the localised hole. 76% of its orbital is on one N. The N's 2 bonds to Si, of 1.65 Å, lengthen by 0.08 Å, and its bond to Mg, of 1.97 Å, lengthens by 0.09 Å.", "At a charge of −1 the defect can capture an electron from the conduction-band bottom, which frees 4.11 eV. The atoms then move, by 1.4 amu^½ Å in mass-weighted distance, and give 1.03 eV to phonons, so the emission peaks at 3.07 eV. Of that relaxation, 0.30 eV is the correction for the cell's size, mostly for the ions' polarisation beyond it. The motion and its forces are only those within the cell. By the forces that set off that motion, the phonons' mean energy is 96 meV, and so the Huang–Rhys factor is 11. That makes the band 0.74 eV wide at half its height in the cold, and 0.76 eV at 300 K. The two states' parabolas cross 2.3 eV up, which is the classical barrier to capture without light. Any error in HSE06's gap passes into these energies. Stiff modes rule the phonons' mean energy, so the Huang–Rhys factor is a lower bound. The electron is taken from its band's edge, though by this method it first traps itself in this crystal, by perhaps 0.17 eV, which would lower the zero-phonon line by as much. In our tests of an earlier version of this method in GaN, emission peaks were 0.15 to 0.9 eV too low, or 4 to 26% of its gap.", "These further numbers aren't settled. States at a charge of +3 and +1 aren't counted, since this method can't put a further, loosely held hole on the same footing as the trapped first one. If they are counted, then by r²SCAN's own states, at +4, +3, +2, +1, 0, −1 and −2, without the trapped one, (+2/+1) lies 0.33 eV above the valence-band top, (+1/0) lies 0.41 eV above the valence-band top and the metastable (+4/+3) lies 0.62 eV above the valence-band top.", "There is only a bound on the energy at a charge of +1, so the levels on either side aren't settled. By this method a hole also traps itself in the perfect crystal, by 0.26 eV, so no more than the rest of its depth binds it to the defect.", "These numbers aren't settled, and are only for information. The charges that came out stable are +4, +2, 0, −1 and −2. With the Fermi level at the valence-band top, the formation energy came out at 12.04 eV or less at a charge of +1. A bound isn't a run's energy, but that of the next charge with a weakly bound carrier added. Counted from the valence-band top, the runs put the level (+2/0) at 0.37 eV and the level (0/−1) at 0.85 eV.", "N₂ and O₂ are taken as no richer than at 1000 K and 1 bar, and all else is at 0 K. With the Fermi level less than 1.73 eV below the conduction-band bottom its energy is below zero, so it would form until it had pushed the Fermi level back.", "The size correction reaches 3.4 eV in the first supercell, so the energy at a charge of +4 and −2 is less sure. The level (+4/+2) lies inside r²SCAN's own valence band, and would leave the gap if it moved with that edge to HSE06's. The charge −1 may not be stable, since its hole moves with a band edge that may lie far beyond HSE06's. By this method, the last hole at a charge of +4 is bound hardly more deeply, if at all, than one that traps itself in the perfect crystal, which gains 0.26 eV with its self-interaction avoided. So it may belong or pass to the host, and that charge may not be stable. HSE06 often makes so wide a gap too narrow, by a few tenths of an eV or, in the widest, by over 2 eV, so levels may lie further from one edge or both than is given, and one just inside the true gap may be missed. The edges' error also passes into the formation energies of charged states, and of those with a shallow or localised carrier.", "The chemical potentials rest on energies at 0 K in r²SCAN, by our DFT code, of the elements, the host and any competing phases, each relaxed within its symmetry and searched for lower magnetic states in small cells. Those phases were picked from lists of known and predicted crystals by earlier calculations and learned potentials' estimates, so one may have been missed. Unmeasured cells that seem to be only the host with a little of the guest weren't counted.", "Between the charges +4 and +2 this Mg's Bader charge changes by only 0.01 e, so the carriers that make that difference probably lie mostly on the host's atoms.", "Between the charges +2 and 0 this Mg's Bader charge changes by only 0.03 e, so the carriers that make that difference probably lie mostly on the host's atoms.", "Between the charges 0 and −2 this Mg's Bader charge changes by only 0.01 e, so the carriers that make that difference probably lie mostly on the host's atoms.", "At a charge of +2 and +4 it has moved so far that it is really an interstitial beside a vacancy.", "This Mg has no valence electron left to give once the defect's charge is −2, so at +2 and +4 the further holes are on the host's atoms."], "on HSE06": ["Our DFT code then relaxed the perfect cell and eight of the defect's structures in HSE06, on the same lattice. The perfect cell's atoms hardly moved. The valence-band top and the gap of 6.60 eV are HSE06's by our DFT code for the crystal's own cell, whose atoms were relaxed likewise, but on a k-mesh and with its symmetry kept. That narrowed the gap by 0.02 eV.", "At each structure's end our DFT code searched for a lower electronic state, with the net spin free. The atoms were held in that search, so it can miss a state that is lower only once they have moved. For the states that count it found none more than 0.03 eV lower.", "With r²SCAN, VASP also relaxed the states that are stable or nearly so in a larger supercell, of 160 atoms whose images lie 13.2 Å apart, and corrected them likewise. That changed their energies by +0.14 eV at +4, +0.23 eV at +2, −0.10 eV at 0, −0.10 eV at −1 and −0.17 eV at −2. HSE06 wasn't run in that cell, and its energies at those charges are given the same changes. Any other charge takes the change of the nearest one that was repeated without a trapped carrier. Where its own hole is spread and not trapped, that state takes the change of the one without it.", "As the Fermi level rises through the gap, the defect's charge seems to go from +4 to +2, then 0, then −1, then −2. (+4/+2) isn't settled: at a charge of +3, its electron might trap itself in so polar a crystal, and no distortion that would trap it was calculated. Whatever that state's energy, the charges +4 and +2 cross 0.33 eV above the valence-band top and 6.26 eV below the conduction-band bottom. The charge of +2 may not be stable at all, since the state at a charge of +3 may lie lower. (+2/0) lies 0.56 eV above the valence-band top and 6.04 eV below the conduction-band bottom. It takes more than one electron at once (negative U), and there the charge +1 lies 0.31 eV higher. (0/−1) lies 1.17 eV above the valence-band top and 5.42 eV below the conduction-band bottom. (−1/−2) lies 1.82 eV above the valence-band top and 4.77 eV below the conduction-band bottom.", "Counting from the valence-band top, the study from r²SCAN's energies, in HSE06's gap of 6.62 eV on r²SCAN's structure, has (+4/+2) unsettled at 0.30 eV; (+2/0) unsettled at 0.37 eV; (0/−1) unsettled at 0.85 eV; (−1/−2) at 2.51 eV. That study's energy at a charge of −1 isn't plain r²SCAN's, whose self-interaction tends to spread a carrier. The trapped hole's energy is taken from its orbital, as calculated in the same structure without that carrier.", "At a charge of −2, it has 1 O at 1.84 Å and 3 N at 1.95 to 1.98 Å, where Si had 1 O at 1.62 Å and 3 N at 1.72 Å. At a charge of −1, with one unpaired electron and 71% of the atoms' spin on one N, it has 1 O at 1.82 Å and 3 N at 1.93 to 2.07 Å, where Si had 1 O at 1.62 Å and 3 N at 1.72 Å, and lies 0.3 Å off the site. At a charge of 0, with two unpaired electrons and 70% of the atoms' spin on two N, it has 1 O at 1.79 Å and 3 N at 1.93 to 2.05 Å, where Si had 1 O at 1.62 Å and 3 N at 1.72 Å, and lies 0.3 Å off the site. At a charge of +2, it has 2 O at 1.88 to 2.22 Å and 2 N at 2.29 Å, where Si had 1 O at 1.62 Å and 3 N at 1.72 Å (of which 3 N are now 3.25 to 3.94 Å away), and lies 3.2 Å off the site, and one N atom has moved 1.8 Å towards the defect's site, and two N have formed a bond of 1.30 Å. At a charge of +4, it has 2 O at 1.88 to 2.19 Å and 1 N at 2.26 Å, where Si had 1 O at 1.62 Å and 3 N at 1.72 Å (of which 3 N are now 3.16 to 3.86 Å away), and lies 3.1 Å off the site, and one N atom has moved 1.7 Å towards the defect's site, and two N have formed a bond of 1.31 Å.", "The defect's own relaxation in HSE06 gained 0.02 eV at +4, 0.02 eV at +2, 0.04 eV at +1, 0.05 eV at 0, 0.01 eV at −1 and 0.01 eV at −2. With self-interaction taken out, the study in r²SCAN traps a hole 2.51 eV from the valence-band top, at a charge of −1. Methods can differ by half an eV or more on such a carrier, even on one structure.", "At a charge of −1 the defect can capture an electron from the conduction-band bottom, which frees 4.77 eV. The atoms then move, by 1.4 amu^½ Å in mass-weighted distance, and give 1.14 eV to phonons, so the emission peaks at 3.63 eV. Of that relaxation, 0.29 eV is the correction for the cell's size, mostly for the ions' polarisation beyond it. The motion and its forces are only those within the cell. By the forces that set off that motion, the phonons' mean energy is 96 meV, and so the Huang–Rhys factor is 12. That makes the band 0.78 eV wide at half its height in the cold, and 0.80 eV at 300 K. The two states' parabolas cross 2.9 eV up, which is the classical barrier to capture without light. Any error in HSE06's gap passes into these energies. Stiff modes rule the phonons' mean energy, so the Huang–Rhys factor is a lower bound. This hybrid's light, as it's calculated here, wasn't checked against measurement.", "These further numbers aren't settled. A state at a charge of +3 isn't counted, since a carrier is held only weakly or loosely, and a distortion that wasn't calculated might trap it. If it is counted, then by HSE06's own states, at +4, +3, +2, +1, 0, −1 and −2, the metastable (+4/+3) lies 0.82 eV above the valence-band top, and the uncounted state at a charge of +3 misses being stable by 0.49 eV.", "In the study in r²SCAN, the last hole at a charge of +2 is bound hardly more deeply, if at all, than one that traps itself in the perfect crystal, which gains 0.26 eV with its self-interaction avoided. So it may belong or pass to the host, and that charge may not be stable. HSE06 often makes so wide a gap too narrow, by a few tenths of an eV or, in the widest, by over 2 eV, so levels may lie further from one edge or both than is given, and one just inside the true gap may be missed.", "The search can miss holes that are trapped on separate anions, and the hybrid was given a further start for them only where its notes say so, on one choice of atoms. So a state with several holes may lie lower than any here, by some tenths of an eV or more, which would move or add levels on the valence band's side.", "At a charge of +2 and +4 it has moved so far that it is really an interstitial beside a vacancy.", "This Mg has no valence electron left to give once the defect's charge is −2, so at +2 and +4 the further holes are on the host's atoms."], "on DD-RSH-CAM": ["Our DFT code then relaxed the perfect cell and eight of the defect's structures in DD-RSH-CAM, on the same lattice. The perfect cell's atoms moved by up to 0.09 Å, which gained 0.27 eV, and the defect's structures were given the same moves beforehand. The valence-band top and the gap of 8.13 eV are DD-RSH-CAM's by our DFT code for the crystal's own cell, whose atoms were relaxed likewise, but on a k-mesh and with its symmetry kept. That narrowed the gap by 0.09 eV. DD-RSH-CAM's share of exact exchange falls from 100% at short range to 31% at long range, which is the inverse of the crystal's electronic permittivity, and is half way between at 0.3 Å.", "At each structure's end our DFT code searched for a lower electronic state, with the net spin free. The atoms were held in that search, so it can miss a state that is lower only once they have moved. For the states that count it found none more than 0.03 eV lower.", "With r²SCAN, VASP also relaxed the states that are stable or nearly so in a larger supercell, of 160 atoms whose images lie 13.2 Å apart, and corrected them likewise. That changed their energies by +0.14 eV at +4, +0.23 eV at +2, −0.10 eV at 0, −0.10 eV at −1 and −0.17 eV at −2. DD-RSH-CAM wasn't run in that cell, and its energies at those charges are given the same changes. Any other charge takes the change of the nearest one that was repeated without a trapped carrier. Where its own hole is spread and not trapped, that state takes the change of the one without it.", "As the Fermi level rises through the gap, the defect's charge seems to go from +4 to +1, then 0, then −1, then −2. (+4/+1) isn't settled: at a charge of +3, its electron might trap itself in so polar a crystal, and no distortion that would trap it was calculated. Whatever that state's energy, the charges +4 and +2 cross 1.31 eV above the valence-band top and 6.82 eV below the conduction-band bottom. The charge of +1 may not be stable at all, since the state at a charge of +3 may lie lower. (+1/0) lies 1.38 eV above the valence-band top and 6.75 eV below the conduction-band bottom. (0/−1) lies 2.29 eV above the valence-band top and 5.84 eV below the conduction-band bottom. (−1/−2) lies 2.99 eV above the valence-band top and 5.14 eV below the conduction-band bottom.", "Counting from the valence-band top, the study from r²SCAN's energies, in HSE06's gap of 6.6 eV, has (+4/+2) unsettled at 0.30 eV; (+2/0) unsettled at 0.37 eV; (0/−1) unsettled at 0.85 eV; (−1/−2) at 2.51 eV. That puts (−1/−2) 4.11 eV below HSE06's conduction-band bottom. That study's energy at a charge of −1 isn't plain r²SCAN's, whose self-interaction tends to spread a carrier. The trapped hole's energy is taken from its orbital, as calculated in the same structure without that carrier.", "At a charge of −2, it has 1 O at 1.82 Å and 3 N at 1.95 to 1.97 Å, where Si had 1 O at 1.61 Å and 3 N at 1.72 Å. At a charge of −1, with one unpaired electron and 76% of the atoms' spin on one N, it has 1 O at 1.80 Å and 3 N at 1.93 to 2.08 Å, where Si had 1 O at 1.61 Å and 3 N at 1.72 Å, and lies 0.3 Å off the site. At a charge of 0, with two unpaired electrons and 76% of the atoms' spin on two N, it has 1 O at 1.78 Å and 3 N at 1.91 to 2.05 Å, where Si had 1 O at 1.61 Å and 3 N at 1.72 Å, and lies 0.3 Å off the site. At a charge of +1, with one unpaired electron and 79% of the atoms' spin on three N, it has 1 O at 1.77 Å and 3 N at 1.98 to 2.02 Å, where Si had 1 O at 1.61 Å and 3 N at 1.72 Å, and lies 0.3 Å off the site. At a charge of +4, it has 2 O at 1.86 to 2.21 Å and 1 N at 2.29 Å, where Si had 1 O at 1.61 Å and 3 N at 1.72 Å (of which 3 N are now 3.15 to 3.84 Å away), and lies 3.1 Å off the site, and one N atom has moved 1.7 Å towards the defect's site, and two N have formed a bond of 1.29 Å.", "At a charge of +2 it can rearrange, but the best such structure that was found misses being stable by 0.36 eV where it comes nearest: it has 2 O at 1.86 to 2.26 Å and 1 N at 2.31 Å, where Si had 1 O at 1.61 Å and 3 N at 1.72 Å (of which 3 N are now 3.24 to 3.94 Å away), and lies 3.2 Å off the site, and one N atom has moved 1.8 Å off its site, and two N have formed a bond of 1.29 Å.", "The defect's own relaxation in DD-RSH-CAM gained 0.22 eV at +4, 0.14 eV at +2, 0.08 eV at +1, 0.10 eV at 0, 0.04 eV at −1 and 0.05 eV at −2. With self-interaction taken out, the study in r²SCAN traps a hole 2.51 eV from the valence-band top, at a charge of −1. Methods can differ by half an eV or more on such a carrier, even on one structure.", "At a charge of −1 the defect can capture an electron from the conduction-band bottom, which frees 5.14 eV. The atoms then move, by 1.4 amu^½ Å in mass-weighted distance, and give 1.26 eV to phonons, so the emission peaks at 3.88 eV. Of that relaxation, 0.32 eV is the correction for the cell's size, mostly for the ions' polarisation beyond it. The motion and its forces are only those within the cell. By the forces that set off that motion, the phonons' mean energy is 99 meV, and so the Huang–Rhys factor is 13. That makes the band 0.83 eV wide at half its height in the cold, and 0.85 eV at 300 K. The two states' parabolas cross 3.0 eV up, which is the classical barrier to capture without light. Any error in DD-RSH-CAM's gap passes into these energies. Stiff modes rule the phonons' mean energy, so the Huang–Rhys factor is a lower bound. This hybrid's light, as it's calculated here, wasn't checked against measurement.", "These further numbers aren't settled. A state at a charge of +3 isn't counted, since a carrier is held only weakly or loosely, and a distortion that wasn't calculated might trap it. If it is counted, then by DD-RSH-CAM's own states, at +4, +3, +2, +1, 0, −1 and −2, (+4/+1) lies 1.13 eV above the valence-band top, the metastable (+4/+3) lies 1.81 eV above the valence-band top and the uncounted state at a charge of +3 misses being stable by 0.68 eV.", "In our tests on oxides of Zn, Cd or main-group metals, DD-RSH-CAM's gap was usually wider than the measured one, in nine of them by 0.7 eV on average. So this gap may be too wide, and levels may lie nearer one edge or both than is given.", "The search can miss holes that are trapped on separate anions, and the hybrid was given a further start for them only where its notes say so, on one choice of atoms. So a state with several holes may lie lower than any here, by some tenths of an eV or more, which would move or add levels on the valence band's side.", "At a charge of +4 it has moved so far that it is really an interstitial beside a vacancy.", "This Mg has no valence electron left to give once the defect's charge is −2, so at +4 the further holes are on the host's atoms."]}, "run_times": ["HSE06 single point, with a search for lower states, in our DFT code, 2 runs (80 atoms): 14 to 15 s each on one H200.", "HSE06 relaxation, with a search for lower states, in our DFT code, 9 runs (80 atoms): 10 to 32 s each on one H200.", "HSE06 band edges of the host in our DFT code (10 atoms): 11 s on 16 vCPUs (AMD EPYC).", "HSE06 relaxation of the host's own cell in our DFT code (10 atoms): 100 s on 8 vCPUs (Intel Xeon).", "HSE06 band edges of the host in our DFT code (10 atoms): 27 s on 8 vCPUs (Intel Xeon).", "DD-RSH-CAM single point, with a search for lower states, in our DFT code (80 atoms): 16 s on one H200.", "DD-RSH-CAM relaxation, with a search for lower states, in our DFT code, 9 runs (80 atoms): 15 to 41 s each on one H200.", "DD-RSH-CAM band edges of the host in our DFT code (10 atoms): 16 s on 16 vCPUs (AMD EPYC).", "DD-RSH-CAM relaxation of the host's own cell in our DFT code (10 atoms): 52 s on 8 vCPUs (AMD EPYC).", "DD-RSH-CAM band edges of the host in our DFT code (10 atoms): 79 s on 8 vCPUs (Intel Xeon).", "DD-RSH-CAM single point, with a search for lower states, in our DFT code (80 atoms): 111 s on 8 vCPUs (AMD EPYC).", "HSE06 single point of a reference in our DFT code, 2 runs (2 atoms): 11 to 24 s each on 8 vCPUs (AMD EPYC).", "r²SCAN single point, with a search for lower states, in our DFT code, 6 runs (80 atoms): 29 to 59 s each on 8 vCPUs (AMD EPYC).", "r²SCAN single point of a reference in our DFT code, 2 runs (2 atoms): 3 to 4 s each on 8 vCPUs (AMD EPYC)."]}